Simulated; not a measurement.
{"formula": "NaAgF4", "space_group": "I4/mcm", "property": "orbital make-up of the electronic states", "method": {"name": "r²SCAN, with Löwdin's projections of the states", "program": "our DFT code", "known_error": "In our tests on 61 crystals, our DFT code and VASP agreed within 0.05 eV on a centre and 1 point on a share nine times in ten, but another choice of orbitals often changes a share by 10 to 60% of itself, and typically moves a centre by 0.1 eV, or by 0.3 for an early metal's d and 0.7 for a metal's p."}, "notes": ["Our DFT code projects the states on free atoms' orbitals, made orthogonal by Löwdin's method, and our own script averages over energy, so counts and shares are approximate.", "A shell's centre is the mean energy of the middle 80% of its filled states, over all its element's atoms, and its marks are the means around their 10% and 90% points. Its count includes its share of the bonds, so a formally empty shell has one too.", "What a shell has below the lowest energy that is counted, as in the 2s bands of N, O and F, is left out, so its count can be short.", "Energies are from the valence-band top, and states are counted down to −12 eV. A shell may have gaps between its marks, so its centre is a mean and needn't be a level. Weight in a distant band can pull a mark far out, and the centre too.", "The shares of the highest filled and the lowest empty state are means over any states that are degenerate with them. Those within 0.3 eV can differ, since a flatter band nearby can outweigh that state.", "The rest of the states lies in shells that aren't named, such as most elements' outer s, or in no orbital, as between the atoms. Most metals' empty p shells aren't projected on, so their neighbours' counts and shares take in part of that weight.", "The remaining notes are on the crystal's structure and ground state.", "In our tests on oxides and fluorides of Cu or Ag that is beyond divalent, the gap in r²SCAN was typically 45 to 65% narrower than HSE06's, which may itself be too wide."], "structure": {"cell": {"a": 5.498, "c": 10.462}, "sites": [["Na", "4a", 0, 0, 0.25], ["Ag", "4d", 0, 0.5, 0], ["F", "16l", 0.1791, 0.6791, 0.1273]], "relaxed_in": "r²SCAN", "starting_structure": "a measured one from the Crystallography Open Database"}, "values": {"filled_shells": {"Ag 4d": {"electrons_per_atom": 8.9, "centre_eV": -3.02, "lower_mark_eV": -5.3, "upper_mark_eV": -0.5}, "F 2p": {"electrons_per_atom": 5.6, "centre_eV": -2.15, "lower_mark_eV": -4.6, "upper_mark_eV": -0.6}}, "shares_within_0.3_eV_of_the_valence_band_top_percent": {"F 2p": 59, "Ag 4d": 39, "the rest": 2}, "shares_within_0.3_eV_of_the_conduction_band_bottom_percent": {"F 2p": 53, "Ag 4d": 44, "the rest": 3}, "shares_of_the_highest_filled_state_percent": {"F 2p": 62, "Ag 4d": 37, "the rest": 2}, "shares_of_the_lowest_empty_state_percent": {"F 2p": 51, "Ag 4d": 46, "the rest": 3}}, "ground_state": {"method": "r²SCAN", "program": "our DFT code", "energy_above_hull_meV_per_atom": 0, "magnetic_order": "none"}, "run_times": {"this_property": ["Our DFT code, r²SCAN single point with density of states (12 atoms, 5×5×5 k-mesh, 12×12×12 k-mesh for the density of states): 10 s on 16 vCPUs (AMD EPYC)."]}}